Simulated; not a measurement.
{"material": "amorphous SiO₂/largely crystalline HfO₂ with an oxide layer of Eu", "family": "dipole layers between amorphous silica and largely crystalline hafnia", "design": {"dopant": "Eu", "codopant": null, "share": 50}, "added_cations_1e14_per_cm2": {"Eu": 7.26}, "method": "Learned potentials made this structure. NEP89 quenched the two films, and PET-MAD relaxed them, and then, with every mass set to 25 u, melted the middle of the stack at 5000 K, held it at 3200 K for 4.5 ps, cooled it to 1400 K in 9 ps and then to 100 K, and relaxed it. r²SCAN in VASP at 420 eV (PAW, Γ point, dipole correction) then relaxed it for up to 12 steps, towards 0.12 eV/Å. Atoms tagged 0 stayed where the potentials put them, and those tagged 2 moved as one body. A threshold shift is the vacuum step of a blank, which is the same stack with a layer of HfO₂, less this stack's. The learned potential is poor for open 4f shells, so it melted Y in place of Eu, and only the DFT relaxation tells the two apart. There Eu is trivalent, with its 4f electrons held in the core, so their levels are left out of the gap. Our DFT code has no PAW file of Eu, Gd or Yb with 4f in the core, so VASP calculated these cells. The undoped ones are our DFT code's.", "check_against_measurements": "This method missed its check: for six elements, differences between mean shifts were 0.32 V off, where 0.25 was allowed and predicting no change gives 0.44. That supports a large change's direction, and not its size. The other quantities are unchecked. No measured shift was compared for Eu.", "limits": "There is no silicon channel, gate metal or fixed charge, and the layer was put at the interface by hand. The potentials have no explicit long-range electrostatics. PET-MAD's energies favour large dipoles more than r²SCAN's do, so it probably exaggerates differences between layers. The slab's free faces can set its gap. The melt's height is fixed by an assumed volume for each oxide, which the added thickness mostly repeats.", "note": "This is one small glass. Its step scatters from glass to glass by 0.6 to 1.2 V, depending on the layer, so only the mean of many is a prediction. A state's shares are of its weight inside VASP's PAW spheres, and another division would give other shares.", "zero_of_the_shifts": "The blank only adds HfO₂ to HfO₂, which should shift nothing, yet its vacuum step lies 0.26 ± 0.05 V from that of the stack with no layer, for an unknown cause. So the zero of these shifts is unsure by about that much, and those from the blank were mostly more negative than the measured ones.", "threshold_shift_of_all_cells_V": {"mean": -0.406, "standard_error": 0.071, "cells": 128, "mean_from_the_stack_with_no_layer": -0.141}, "r2SCAN": {"vacuum_step_hafnia_less_silica_eV": -0.204, "slab_gap_eV": 4.183, "highest_filled_state_shares": {"O": 0.94, "Si": 0.0, "Hf": 0.06, "Eu": 0.0}, "lowest_empty_state_shares": {"O": 0.36, "Si": 0.19, "Hf": 0.09, "Eu": 0.35}, "threshold_shift_V": -0.563, "largest_force_left_eV_per_angstrom": 0.305, "dopants": {"Eu": {"effective_coordination_number": 5.66, "oxygen_bond_angstrom": 2.307, "share_of_its_oxygens_on_Si": 0.45, "share_of_its_oxygens_on_Hf": 0.61}}, "Si_O_Si_bridges": 43, "oxygens_on_one_Si": 11, "O_O_bonds": 0}, "structure_from_the_learned_potentials": {"cell_angstrom": [10.5, 10.5, 29.0], "elements": "O Si Si O O Si Si O O Si O O O O O O Si Si O O O O O Si O O O O O Si O O Si Si Si O O O O O Si O Si O O Si O Si O O O O O O Si Si Si O Si O Si O O O O O Si Si Si O O O O O Hf O O O O O Hf O Hf O Hf O O O O Hf O O O O O Hf O Hf Hf O Hf O O Hf Hf O O O O Hf O O Hf O O Hf Hf O Hf Hf O Hf Hf O O O Hf O O O O Hf O Hf O O Hf Hf O O O O O O O Eu Eu Eu Eu O O O Eu Eu O O O O O O Eu O Eu O", "tags": "10001001011011011111001100001111101001110010110010011001110010110010011122221221212122121122222112222121121211221221121211111121211221122211111111111111111111111111", "positions_angstrom": [[1.059, 3.16, 10.58], [0.858, 0.258, 6.388], [0.683, 7.931, 6.04], [0.767, 7.976, 7.67], [7.492, 2.358, 13.055], [5.648, 7.048, 6.294], [1.409, 3.101, 6.453], [10.148, 6.291, 15.237], [6.904, 7.275, 5.242], [4.286, 1.565, 11.336], [0.726, 10.204, 11.688], [8.52, 2.298, 7.915], [1.462, 4.203, 12.921], [5.318, 0.296, 11.279], [2.857, 6.079, 7.76], [5.168, 2.926, 11.751], [5.602, 8.094, 14.368], [6.423, 3.486, 12.692], [9.92, 5.153, 11.734], [2.06, 8.875, 9.854], [10.346, 3.455, 6.195], [1.143, 9.414, 5.506], [3.313, 1.495, 12.62], [9.604, 10.274, 11.145], [4.306, 6.373, 5.638], [8.108, 4.556, 6.694], [7.948, 8.412, 7.327], [8.141, 2.042, 5.442], [8.008, 9.608, 10.981], [8.563, 1.949, 9.478], [8.833, 3.312, 10.33], [1.344, 6.103, 9.78], [3.984, 7.302, 11.988], [8.178, 8.204, 5.706], [6.686, 10.393, 10.463], [1.36, 10.481, 7.911], [1.685, 6.778, 5.512], [3.361, 1.855, 10.01], [6.174, 9.427, 9.266], [0.708, 7.691, 12.013], [8.206, 0.493, 5.996], [6.148, 6.028, 7.443], [8.972, 1.702, 13.42], [6.993, 0.261, 7.091], [5.025, 9.587, 14.721], [1.645, 8.901, 11.448], [1.627, 2.932, 8.04], [8.802, 3.104, 6.519], [10.06, 9.05, 9.722], [5.395, 8.51, 7.024], [6.852, 3.969, 8.945], [7.126, 1.345, 9.888], [3.911, 6.84, 10.375], [9.749, 0.4, 6.51], [2.838, 5.842, 6.166], [2.302, 3.05, 9.55], [7.705, 4.446, 10.276], [7.003, 4.674, 11.691], [6.639, 9.308, 7.759], [1.596, 1.596, 5.82], [0.294, 3.79, 11.887], [2.412, 4.269, 5.88], [3.328, 6.083, 12.795], [6.552, 1.761, 16.033], [9.667, 7.594, 5.516], [8.064, 9.692, 5.001], [2.878, 5.931, 9.407], [0.899, 9.18, 8.761], [7.376, 5.182, 8.011], [8.215, 5.809, 9.347], [9.097, 0.307, 12.667], [3.264, 4.362, 9.668], [4.571, 6.571, 22.188], [4.241, 8.321, 23.999], [3.093, 10.071, 23.573], [7.05, 4.821, 23.952], [6.805, 9.074, 17.755], [9.494, 8.324, 23.996], [7.093, 10.075, 21.993], [1.791, 6.668, 17.805], [0.429, 1.322, 22.466], [1.586, 1.038, 15.642], [5.686, 4.821, 22.474], [0.381, 7.944, 20.34], [3.096, 3.071, 23.57], [1.798, 4.827, 23.949], [8.638, 0.732, 17.603], [7.099, 6.565, 21.991], [3.075, 8.717, 12.219], [7.002, 9.736, 19.622], [4.569, 3.071, 22.18], [4.567, 10.074, 22.188], [9.82, 6.575, 22.183], [1.796, 1.322, 23.939], [9.494, 4.827, 23.999], [2.25, 10.499, 19.864], [7.25, 6.229, 19.159], [8.349, 6.572, 23.576], [5.684, 1.324, 22.477], [9.492, 1.317, 23.994], [8.347, 3.072, 23.581], [1.255, 10.21, 18.191], [1.843, 3.075, 21.986], [5.48, 3.375, 16.123], [0.052, 0.445, 16.84], [7.099, 3.072, 21.995], [5.658, 4.52, 20.372], [9.819, 3.076, 22.191], [0.612, 1.368, 20.331], [0.262, 7.52, 16.54], [9.813, 10.072, 22.178], [7.052, 8.321, 23.945], [0.218, 3.133, 19.451], [1.843, 10.069, 21.986], [1.848, 6.571, 21.986], [6.952, 3.007, 19.863], [3.352, 6.366, 16.406], [4.238, 1.326, 23.998], [9.11, 6.83, 19.877], [3.096, 6.57, 23.574], [1.973, 3.522, 18.641], [5.344, 6.533, 19.702], [3.883, 3.526, 19.221], [9.408, 6.885, 17.928], [0.161, 5.039, 20.274], [8.696, 3.317, 19.055], [0.434, 4.826, 22.472], [3.897, 4.261, 17.229], [1.8, 8.324, 23.943], [3.823, 2.446, 15.172], [3.485, 5.492, 19.852], [8.347, 10.071, 23.575], [7.05, 1.326, 23.954], [2.009, 6.917, 19.801], [8.482, 8.648, 20.112], [4.24, 4.817, 23.993], [0.433, 8.325, 22.468], [5.682, 8.323, 22.474], [5.702, 8.404, 20.361], [6.407, 1.168, 20.253], [5.71, 2.966, 18.303], [3.478, 1.52, 19.616], [2.505, 4.954, 15.198], [9.106, 1.501, 15.024], [9.697, 0.982, 10.029], [3.512, 3.885, 13.355], [7.08, 6.78, 16.912], [8.432, 2.819, 16.794], [2.032, 3.151, 16.402], [7.075, 4.585, 16.425], [5.383, 7.731, 12.742], [5.7, 4.054, 14.012], [7.447, 10.18, 15.995], [1.175, 6.272, 13.708], [4.905, 6.895, 15.242], [7.119, 8.117, 14.985], [3.017, 8.575, 19.829], [2.059, 7.634, 15.42], [10.038, 2.693, 12.783], [0.066, 2.599, 17.363], [3.292, 0.386, 14.464], [9.826, 9.247, 16.083], [10.048, 6.803, 10.372], [4.932, 6.738, 17.82]]}, "structure_after_r2SCAN": {"cell_angstrom": [10.5, 10.5, 29.0], "elements": "O Si Si O O Si Si O O Si O O O O O O Si Si O O O O O Si O O O O O Si O O Si Si Si O O O O O Si O Si O O Si O Si O O O O O O Si Si Si O Si O Si O O O O O Si Si Si O O O O O Hf O O O O O Hf O Hf O Hf O O O O Hf O O O O O Hf O Hf Hf O Hf O O Hf Hf O O O O Hf O O Hf O O Hf Hf O Hf Hf O Hf Hf O O O Hf O O O O Hf O Hf O O Hf Hf O O O O O O O Eu Eu Eu Eu O O O Eu Eu O O O O O O Eu O Eu O", "tags": "10001001011011011111001100001111101001110010110010011001110010110010011122221221212122121122222112222121121211221221121211111121211221122211111111111111111111111111", "positions_angstrom": [[1.228, 3.172, 10.66], [0.858, 0.258, 6.388], [0.683, 7.931, 6.04], [0.767, 7.976, 7.67], [7.46, 2.158, 12.953], [5.648, 7.048, 6.294], [1.409, 3.101, 6.453], [10.158, 6.24, 15.24], [6.904, 7.275, 5.242], [4.31, 1.499, 11.26], [0.812, 10.254, 11.603], [8.52, 2.298, 7.915], [1.362, 3.946, 13.19], [5.34, 0.239, 11.236], [2.857, 6.079, 7.76], [5.219, 2.851, 11.632], [5.638, 8.066, 14.172], [6.451, 3.354, 12.627], [10.117, 5.15, 11.821], [2.064, 8.819, 9.821], [10.346, 3.455, 6.195], [1.143, 9.414, 5.506], [3.337, 1.43, 12.532], [9.659, 10.261, 11.124], [4.306, 6.373, 5.638], [8.108, 4.556, 6.694], [7.948, 8.412, 7.327], [8.141, 2.042, 5.442], [8.052, 9.612, 10.958], [8.606, 1.967, 9.479], [8.928, 3.38, 10.233], [1.435, 6.03, 9.825], [4.004, 7.261, 11.846], [8.178, 8.204, 5.706], [6.732, 10.386, 10.456], [1.36, 10.481, 7.911], [1.685, 6.778, 5.512], [3.406, 1.796, 9.921], [6.212, 9.415, 9.267], [0.674, 7.767, 11.985], [8.206, 0.493, 5.996], [6.148, 6.028, 7.443], [8.968, 1.586, 13.342], [6.993, 0.261, 7.091], [5.109, 9.58, 14.518], [1.674, 8.914, 11.418], [1.627, 2.932, 8.04], [8.802, 3.104, 6.519], [10.064, 9.08, 9.714], [5.395, 8.51, 7.024], [6.852, 3.969, 8.945], [7.174, 1.358, 9.909], [4.009, 6.847, 10.231], [9.749, 0.4, 6.51], [2.838, 5.842, 6.166], [2.373, 3.023, 9.521], [7.719, 4.427, 10.252], [7.087, 4.579, 11.702], [6.639, 9.308, 7.759], [1.596, 1.596, 5.82], [0.356, 3.704, 11.944], [2.412, 4.269, 5.88], [3.273, 6.012, 12.537], [6.511, 1.741, 15.874], [9.667, 7.594, 5.516], [8.064, 9.692, 5.001], [2.95, 5.891, 9.38], [0.899, 9.18, 8.761], [7.376, 5.182, 8.011], [8.203, 5.815, 9.346], [9.186, 0.138, 12.707], [3.363, 4.319, 9.594], [4.537, 6.558, 21.976], [4.207, 8.307, 23.787], [3.058, 10.058, 23.361], [7.015, 4.808, 23.741], [6.772, 9.039, 17.581], [9.46, 8.311, 23.784], [7.058, 10.061, 21.781], [1.774, 6.669, 17.648], [0.394, 1.308, 22.254], [1.475, 1.054, 15.538], [5.651, 4.807, 22.262], [0.352, 7.932, 20.155], [3.061, 3.057, 23.358], [1.763, 4.813, 23.737], [8.562, 0.696, 17.539], [7.064, 6.552, 21.779], [3.108, 8.67, 12.149], [7.004, 9.749, 19.418], [4.534, 3.058, 21.968], [4.533, 10.06, 21.976], [9.785, 6.561, 21.971], [1.762, 1.308, 23.727], [9.459, 4.813, 23.787], [2.187, 10.443, 19.667], [7.233, 6.198, 19.018], [8.314, 6.558, 23.364], [5.649, 1.31, 22.266], [9.457, 1.304, 23.782], [8.312, 3.059, 23.369], [1.199, 10.039, 18.007], [1.809, 3.062, 21.775], [5.411, 3.326, 16.033], [-0.016, 0.421, 16.766], [7.064, 3.058, 21.783], [5.618, 4.507, 20.176], [9.785, 3.062, 21.979], [0.566, 1.318, 20.134], [0.272, 7.568, 16.454], [9.778, 10.058, 21.966], [7.018, 8.308, 23.733], [0.183, 3.111, 19.335], [1.809, 10.055, 21.774], [1.813, 6.557, 21.774], [6.894, 2.995, 19.687], [3.367, 6.44, 16.288], [4.203, 1.312, 23.787], [9.062, 6.822, 19.74], [3.061, 6.557, 23.362], [1.911, 3.555, 18.512], [5.326, 6.532, 19.523], [3.819, 3.523, 19.054], [9.398, 6.898, 17.806], [0.144, 5.042, 20.104], [8.659, 3.348, 18.962], [0.4, 4.812, 22.26], [3.854, 4.281, 17.114], [1.766, 8.31, 23.731], [3.768, 2.412, 15.084], [3.462, 5.488, 19.671], [8.312, 10.057, 23.363], [7.015, 1.312, 23.742], [1.98, 6.89, 19.642], [8.446, 8.632, 19.939], [4.205, 4.804, 23.782], [0.398, 8.312, 22.256], [5.647, 8.309, 22.262], [5.701, 8.402, 20.161], [6.356, 1.157, 20.073], [5.646, 2.917, 18.134], [3.384, 1.476, 19.387], [2.646, 5.062, 15.04], [9.133, 1.494, 14.944], [9.73, 1.002, 10.04], [3.532, 3.837, 13.208], [7.155, 6.752, 16.738], [8.376, 2.839, 16.682], [1.924, 3.237, 16.218], [6.98, 4.564, 16.283], [5.418, 7.661, 12.559], [5.727, 3.944, 13.927], [7.418, 10.147, 15.792], [1.132, 6.216, 13.63], [4.868, 6.928, 15.04], [7.162, 8.045, 14.744], [2.991, 8.541, 19.66], [2.046, 7.713, 15.31], [9.92, 2.573, 12.55], [0.028, 2.517, 17.32], [3.219, 0.291, 14.424], [9.772, 9.237, 15.962], [10.09, 6.765, 10.34], [4.937, 6.761, 17.649]]}, "run_times": ["melt and quench of 2 cells with the learned potential PET-MAD, 64 runs (164 atoms): 2,331 to 5,099 s each on 4 vCPUs (AMD EPYC, Intel Xeon).", "r²SCAN relaxation in VASP, 128 runs (164 atoms): 930 to 4,250 s each on 16 vCPUs (AMD EPYC, Intel Xeon).", "HSE06 single point in VASP, 4 runs (164 atoms): 1,273 to 1,551 s each on 16 vCPUs (AMD EPYC)."]}